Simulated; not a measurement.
{"formula": "Rb2GaNp3O12", "space_group": "C2/m", "property": "relaxed structure and formation energy", "method": {"name": "r²SCAN+U (U = 1 eV on Np)", "program": "dft", "known_error": "On 18 oxides and halides of Np and Pu in our tests, each left out of the fit of its elements' energies, it missed measured formation enthalpies by 0.04 eV per atom on average, but, partly against estimated enthalpies, it put some halides 0.05 to 0.27 too low."}, "notes": ["A learned potential took the relaxation's first steps, and DFT finished it. No distortion of lower symmetry was looked for, except any that an order of spins or orbitals brings, so the crystal may be unstable against one.", "The values with spin–orbit coupling rest on a further run, with no atom moved and the spins started along c. All the others leave it out.", "The hull is built from a list of measured and predicted phases of these elements, in the same method. Most of those were relaxed by a learned potential and then loosely by DFT, which in a few left the potential's cell as it was.", "The energies of the metals with a U, and of O₂, F₂ and Cl₂, each have a shift that is fitted to measured formation enthalpies.", "A label such as Np1 counts that element's sites, in the structure's order.", "The formation energy is relative to bcc Rb, α-Ga, Np's fitted energy and O₂'s fitted energy.", "Our list of phases has no other structure of this formula, so none was compared.", "The moments on neptunium are the spins alone, without the orbital moment, which opposes the spin and is usually as large or larger. The real moments on neptunium, and their order, may be quite different, or they may vanish.", "Neptunium has no stable isotope, so this crystal is radioactive.", "The formation energy isn't corrected for spin–orbit coupling.", "In our tests on NpO₂ and PuO₂, the gap in r²SCAN+U was 0.9 to 1.4 eV too narrow (against the measured gaps in McCleskey et al., J. Appl. Phys. 113, 013515, 2013).", "With spin–orbit coupling a gap in r²SCAN+U is usually too narrow, so it needn't be nearer the real one than the gap without.", "r²SCAN+U can choose the wrong magnetic order, or give one to a crystal that really has none.", "With a U, an order of the f orbitals can distort a crystal far more than it really does."], "caution": "Some of these results are doubtful; see the notes after them.", "structure": {"cell": {"a": 12.401, "b": 7.786, "c": 7.389, "beta": 120.56}, "sites": [["Rb", "4i", 0.3794, 0, 0.6452], ["Ga", "2a", 0, 0, 0], ["Np", "2c", 0, 0, 0.5], ["Np", "4e", 0.25, 0.25, 0], ["O", "4i", 0.0571, 0, 0.3035], ["O", "4i", 0.3255, 0, 0.0636], ["O", "8j", 0.1226, 0.1816, 0.0591], ["O", "8j", 0.1274, 0.1888, 0.6706]], "relaxed_in": "r²SCAN+U (U = 1 eV on Np)", "before_relaxation": {"source": "a calculated one from the Alexandria database", "space_group": "R-3m", "cell": {"a": 7.866, "c": 17.708}, "sites": [["Rb", "6c", 0, 0, 0.3732], ["Ga", "3a", 0, 0, 0], ["Np", "9d", 0.5, 0, 0.5], ["O", "18h", 0.1217, 0.8783, 0.9372], ["O", "18h", 0.1288, 0.8712, 0.1932]]}}, "values": {"formation_energy_eV_per_atom": -2.586, "energy_above_hull_meV_per_atom": 60, "band_gap_eV": 1.49, "gap_is_direct": true, "least_direct_gap_eV": 1.49, "density_g_per_cm3": 6.18, "volume_Å3_per_atom": 17.06, "magnetic_order": "antiferromagnetic", "kind_of_order_is_decided_in_this_method": true, "net_moment_μB_per_formula_unit": 0.0, "band_gap_with_spin_orbit_eV": 1.08, "dimensions_of_bonding": 3, "is_polar": false, "nearest_neighbours_Å": {"Np–O": 1.91, "Ga–O": 1.96, "Rb–O": 3.16}, "neighbours": {"Rb": "9 O at 3.16 to 3.54 Å [6 more O at 3.84 to 3.95 Å]", "Ga": "6 O (4 at 1.96 and 2 at 1.98 Å) [GaO₆ octahedron]", "Np1": "6 O (2 at 1.91 and 4 at 2.05 Å) [NpO₆ octahedron]", "Np2": "6 O (2 at 1.92, 2 at 2.11 and 2 at 2.17 Å) [NpO₆ octahedron, uneven bonds]", "O1 and O3": "1 Np at 1.91 to 1.92 Å, 1 Ga at 1.96 to 1.98 Å and 1 Rb at 3.31 to 3.48 Å", "O2 and O4": "2 Np at 2.05 to 2.17 Å (135 to 137° apart) and 2 Rb at 3.16 to 3.54 Å"}, "shortest_distances_of_other_pairs_Å": {"Ga–Np": 3.66, "Np–Np": 3.89}, "lowest_mixture_of_other_formulas": [{"formula": "Rb2Np2O7", "space_group": "Imma", "share_of_atoms": 0.611, "formation_energy_eV_per_atom": -2.801, "structure_is_by_analogy": true}, {"formula": "NpO3", "space_group": "I4/mcm", "share_of_atoms": 0.222, "formation_energy_eV_per_atom": -2.846, "structure_is_by_analogy": true}, {"formula": "Ga2O3", "space_group": "C2/m", "share_of_atoms": 0.139, "formation_energy_eV_per_atom": -2.176, "structure_is_from": "the Materials Project"}, {"formula": "O2", "share_of_atoms": 0.028}], "energy_above_that_mixture_meV_per_atom": 60}, "notes_on_the_results": {"notes": ["The crystal's relaxation began in space group R-3m with 18 atoms in the primitive cell, and didn't keep that symmetry.", "Through its 6 O, Ga shares corners with 6 Np. Through its 6 O, each Np shares corners with 2 Ga and 4 Np (Np–O–Np 135 to 137°). That count leaves out Rb.", "Occupations of the f shells' natural orbitals, out of 1 for each spin, with U = 1 eV on Np: Np2, majority 1.00, 0.48, 0.32, 0.26, 0.16, 0.15, 0.10 and minority 0.39, 0.23, 0.20, 0.15, 0.14, 0.10, 0.00; Np1, 0.47, 0.35, 0.34, 0.23, 0.22, 0.19, 0.00 in both spins. These 5f orbitals are found without spin–orbit coupling, which would mix them, so the real states are combinations of them.", "The electrons with a U may settle in several states, and this is the lowest that a search found in this cell. The orbitals with a U have less symmetry than the starting structure, and the atoms were free to follow.", "The band gap is direct, at Γ."]}, "run_times": {"relaxation_and_ground_state": ["The learned potential PET-OMat, first guess at the structure, which DFT may not use (18 atoms): 9 s on 4 vCPUs (Intel Xeon).", "r²SCAN+U single point, 14 runs (18 atoms): from 31 s (24 k-points, light settings) to 3.6 min (36 k-points, spin-polarised) on 4 vCPUs (Intel Xeon), summing to 22 min.", "r²SCAN+U single point, 10 runs (spin-polarised): from 23 s (36 atoms, 15 k-points, light settings) to 1.8 min (18 atoms, 5×5×5 k-mesh) on 16 vCPUs (Intel Xeon), summing to 8.2 min.", "r²SCAN+U search for the lowest filling of the orbitals, 3 runs (18 atoms, 2×2×2 k-mesh, spin-polarised, light settings): 52 s to 8.3 min each on 4 vCPUs (Intel Xeon), summing to 15 min.", "r²SCAN+U relaxation, 2 runs (18 atoms, spin-polarised): 2.8 min (36 k-points, 8 steps) and 4.5 min (4×4×4 k-mesh, 9 steps) on 16 vCPUs (Intel Xeon).", "r²SCAN+U single point with band energies, 3 runs (18 atoms, spin-polarised): from 30 s (24 k-points, bands at 15 k-points) to 2.4 min (5×5×5 k-mesh, bands at 158 k-points) on 16 vCPUs (Intel Xeon), summing to 5.0 min.", "r²SCAN+U+SOC single point with band energies, 2 runs (18 atoms, 24 k-points): 3.1 min (bands at 15 k-points) and 18 min (with a search for the band edges over many further k-points) on 16 vCPUs (Intel Xeon).", "Together these used 13 vCPU-hours."]}}